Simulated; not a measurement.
{"step": "HCl* → Cl* + H*", "face": "CoAl(110)", "about": "Part of a network of reactions for the thermal atomic layer deposition of CoAl on itself. The slab was cut from the crystal at rev-vdW-DF2's lattice (a = 2.839 Å), and is 6.2 Å thick, with its lowest 50% of atoms held and Al and Co outermost. It's the face that NiAl and RhAl have lowest in rev-vdW-DF2, and its surface energy is 5% above that of CoAl's own lowest, (210), at the middle of the film's range of chemical potentials. In rev-vdW-DF2's tests of this slab with Cl, CO and an adatom, a finer k-mesh than the energies' moved an energy of adsorption by up to 0.02 eV (0.8%), a wider cell (where the site was the same) by 0.006 eV (0.3%), and more held layers by 0.04 eV (1.9%), where the percentages are of those energies' mean size. The clean slab has no moment in rev-vdW-DF2, but r²SCAN+rVV10 has a magnetic state that is 41 meV an atom lower, which isn't used.", "method": "Plane-wave PAW DFT in our DFT code. rev-vdW-DF2 made the structures and vibrations, from starts that learned potentials proposed, and r²SCAN+rVV10, optB88-vdW and RPBE are single points on those structures. optB88-vdW is close kin to rev-vdW-DF2, so their agreement shows little, and RPBE has no dispersion, so it binds large fragments too weakly. A star marks what is adsorbed. Each fragment is alone in its cell on a clean face, where a film that grows is crowded and rough. Energies are electronic, with no zero-point energy unless they say so. The slab is Al32Co32, with its lowest 32 atoms held, in a cell of 0.91 nm² by 25 Å, with a dipole correction. Its k-mesh is 2×2 shifted for structures and 3×3 shifted for energies, which are extrapolated from a Gaussian smearing of 0.2 eV. Each energy had a search for lower electronic states. rev-vdW-DF2's also tested for a magnet, and the other methods have spin only where it found one. Wavenumbers are with the slab held still, so by the reduced mass the stretch of a bond to one of its atoms is too low, by up to about half where that atom is much the lighter. Reactants and products are each at their lowest found, and apart, from runs that aren't among those timed here. Free molecules and solids were relaxed in rev-vdW-DF2 too, in cells and meshes of their own, and each method has one cutoff for them and the slab. Atoms count as bonded within 1.22 times the sum of their covalent radii plus 0.1 Å, and hollows of different stacking aren't told apart.", "search": "The learned potential PET-MAD began 18 scans and 40 guesses with the bonds half made, and refined the lowest, which it also tried at 24 other places. Another learned potential climbed from 32 copies of the lowest tops. DFT tried 4 of the lowest paths, and a lower one may exist. Moves between sites and conformers are taken to be faster than the step. One calculator jumped between all these structures, which is the likely cause of any warning on its trajectory's energy.", "known_errors": ["Against 15 barriers of small molecules on Ru, Rh, Ir and NiAl, derived from measurements (three are those of functionals that match molecular beams, one of them RPBE), the mean absolute error was 0.41 eV (46% of the mean size) in rev-vdW-DF2, 0.50 (55%) in r²SCAN+rVV10, 0.35 (39%) in optB88-vdW and 0.16 (18%) in RPBE. On average rev-vdW-DF2 put the 7 from the gas 0.56 eV (77%) too low, the 5 splittings on the surface 0.29 eV (31%) too low and the 3 recombinations 0.28 eV (22%) too high. In rev-vdW-DF2, 29 differences between them of over 0.2 eV (0.87 on average) were 58% off, and 86% had the right sign. So rev-vdW-DF2 missed our pass mark (0.2 eV and 25%, with differences under 50% off and 85% right in sign). RPBE met it. Trends between faces are barely tested. No measured case had a halogen, a precursor or a large ligand, or was on Mo or a silicide.", "A random 162 steps were searched again on PET-MAD alone, about three times as hard and from another seed. In rev-vdW-DF2 its top was over 0.1 eV lower (about 14% of a typical barrier) in 24, and that much higher in 11. Only 10 of the lower ones were converged saddles that lead to the products, and those were at most 0.5 eV lower.", "As a test of the program alone, VASP made r²SCAN+rVV10 single points on the same structures for 1099 steps of smaller fragments without spin. Its barriers differed from our DFT code's by a mean 0.004 eV (0.6% of their mean size), and by at most 0.03."], "outcome": "The top is a saddle that was converged on DFT's forces, with a negative curvature along its mode. DFT relaxations from its two sides gave the structures before and after it. Those could stop at 0.05 eV/Å, so either may be a shelf and no true minimum. The saddle's mode hardly changes the reacting Cl–H distance, so it's mainly another motion, such as a turn, a slide or an approach to the slab.", "top_above_the_reactants_eV": {"rev-vdW-DF2": 0.02, "r²SCAN+rVV10": -0.07, "optB88-vdW": 0.06, "RPBE": 0.22, "range": "0.29 eV, of values near zero (0.13 eV without RPBE)"}, "top_above_the_free_molecule_eV": {"rev-vdW-DF2": -0.24, "r²SCAN+rVV10": -0.33, "optB88-vdW": -0.23, "RPBE": 0.21, "range": "0.54 eV, 214% of their mean size (0.10 eV without RPBE)", "signs": "differ, but only by RPBE's"}, "reaction_energy_eV": {"rev-vdW-DF2": -2.02, "r²SCAN+rVV10": -2.31, "optB88-vdW": -1.94, "RPBE": -1.63, "range": "0.68 eV, 34% of their mean size (0.37 eV without RPBE)", "signs": "agree"}, "rates": {"about": "By transition-state theory, at kT/h over the highest in free energy of the top and the two sides, with no tunnelling, diffusion or count of equivalent paths. Where two fragments meet, a constant is per site, and is to be multiplied by both coverages. The adsorbate's atoms vibrate harmonically on a rigid slab, with imaginary modes and those under 50 cm⁻¹ raised to that, which understates the entropy of what is loosely bound.", "°C": [200, 300, 400], "forward": {"rev-vdW-DF2_zero_point_change_to_the_top_eV": -0.01, "rev-vdW-DF2_prefactor_over_the_top_at_300_°C_per_s": "1.1e+12", "log10_rate_constant_per_s": {"rev-vdW-DF2": [11.9, 12.0, 12.0], "r²SCAN+rVV10": [12.9, 12.7, 12.6], "optB88-vdW": [11.5, 11.6, 11.7], "RPBE": [9.7, 10.2, 10.4], "range": [3.2, 2.5, 2.2], "range_without_RPBE": [1.4, 1.1, 0.9]}}, "backward": {"rev-vdW-DF2_zero_point_change_to_the_top_eV": -0.01, "rev-vdW-DF2_prefactor_over_the_top_at_300_°C_per_s": "3.6e+13", "log10_rate_constant_per_s": {"rev-vdW-DF2": [-8.1, -4.3, -1.6], "r²SCAN+rVV10": [-10.3, -6.1, -3.1], "optB88-vdW": [-7.7, -3.9, -1.3], "RPBE": [-6.1, -2.6, -0.2], "range": [4.2, 3.5, 2.9], "range_without_RPBE": [2.6, 2.2, 1.8]}}, "from_the_gas": {"about": "Of an ideal gas that is trapped at every collision, and then either leaves or takes this step, on 15 sites a nm².", "collisions_per_site_and_s_at_10_Pa": [13000.0, 12000.0, 11000.0], "log10_chance_per_collision": {"rev-vdW-DF2": [-0.1, -0.2, -0.3], "r²SCAN+rVV10": [0.0, 0.0, -0.1], "optB88-vdW": [-0.2, -0.3, -0.4], "RPBE": [-4.3, -3.8, -3.5], "range": [4.3, 3.8, 3.4], "range_without_RPBE": [0.2, 0.3, 0.3]}}}, "in_rev-vdW-DF2": {"apart": {"HCl*": "no bond to the slab", "Cl*": "Cl to 1 Al and 2 Co", "H*": "H to 2 Co"}, "along_the_path": {"before": {"eV_against_the_top_on_the_structures_mesh": -0.01, "parting_Cl1–H2_Å": 1.31, "bonded": "Cl to 1 Co"}, "top": {"eV_against_the_top_on_the_structures_mesh": 0.0, "parting_Cl1–H2_Å": 1.33, "bonded": "Cl to 1 Co"}, "after": {"eV_against_the_top_on_the_structures_mesh": -1.85, "parting_Cl1–H2_Å": 3.07, "bonded": "Cl to 2 Al and 2 Co; H to 2 Co"}}, "at_the_top": {"bonds_to_the_slab_Å": {"Cl1–Co(s)": [2.45]}, "own_bonds_Å": {"Cl1–H2": 1.33}, "bader_charge_e": -0.03, "bader_charges_e": {"Cl1": -0.31, "H2": 0.28}, "work_function_eV": {"clean": 5.0, "with_it": 4.71}, "d_band_centre_of_the_bonded_atoms_when_clean_eV": -0.72, "largest_move_of_a_slab_atom_Å": 0.12, "wavenumbers_cm-1": "135i 75 95 128 289 2285", "structure_Å": "Cl1 0.00 0.00 2.36; H2 0.76 1.07 2.13; Co(s) -0.16 -0.23 -0.08"}}, "notes": ["No barrier was sought between the gas and its adsorbed state.", "In r²SCAN+rVV10 the top lies below the reactants or the products, so the barrier is only the rise to the higher of those."], "run_times": ["a search for a fragment's poses with the learned potential PET-MAD (66 atoms): 126 s on 16 vCPUs (AMD EPYC).", "a search for a step's saddles with the learned potential PET-MAD (66 atoms): 1,102 s on 16 vCPUs (AMD EPYC).", "rev-vdW-DF2 search for a saddle and its ends in our DFT code, with the learned potential PET-MAD choosing the steps, 2 runs (66 atoms): 411 to 675 s each on 16 vCPUs (AMD EPYC).", "rev-vdW-DF2 relaxation of a slab in our DFT code (64 atoms): 17 s on 16 vCPUs (AMD EPYC).", "rev-vdW-DF2 single point on a slab in our DFT code, with a search for lower electronic states, 3 runs (64 to 66 atoms): 11 to 341 s each on 16 vCPUs (AMD EPYC).", "r²SCAN+rVV10 single point on a slab in our DFT code, with a search for lower electronic states, 2 runs (64 to 66 atoms): 66 to 160 s each on 16 vCPUs (AMD EPYC).", "optB88-vdW single point on a slab in our DFT code, with a search for lower electronic states, 2 runs (64 to 66 atoms): 23 to 59 s each on 16 vCPUs (AMD EPYC).", "RPBE single point on a slab in our DFT code, with a search for lower electronic states, 2 runs (64 to 66 atoms): 18 to 32 s each on 16 vCPUs (AMD EPYC).", "searches for saddles and their ends with a learned potential, and not DFT (66 atoms): 15 s on one shared H100.", "rev-vdW-DF2 force constants of an adsorbate by finite differences in our DFT code (66 atoms): 178 s on 16 vCPUs (AMD EPYC)."]}